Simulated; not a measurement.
{"formula": "Mg3AsN", "space_group": "P4/mbm", "property": "spin–orbit splittings at the band edges", "method": {"name": "r²SCAN with spin–orbit coupling", "program": "dft", "known_error": "In our tests on 11 semiconductors with no atom heavier than tellurium, r²SCAN's split-off energies were typically 5% under the measured ones (in Carrier and Wei, arXiv:cond-mat/0403409), while its gaps are usually too narrow, and its spin splittings have had only one test against measurement (Sakano et al., arXiv:1205.3005)."}, "notes": ["The bands, and so the gap, were made self-consistent with spin–orbit coupling, with no atom moved.", "The crystal has an inversion, which with time reversal keeps every level twofold, so no band's spins are split.", "The remaining notes are on the crystal's structure and ground state.", "The gap in r²SCAN is typically 20 to 30% too narrow, by our tests."], "values": {"r²SCAN_gap_without_the_coupling_eV": 2.02, "r²SCAN_gap_with_the_coupling_eV": 1.96, "valence_top_at": "Γ", "conduction_bottom_at": "Γ", "valence_split_off_energy_eV": 0.2, "valence_spin_splitting_meV": 0, "valence_spin_splitting_coefficient_α_eV_Å": 0, "conduction_spin_splitting_meV": 0, "conduction_spin_splitting_coefficient_α_eV_Å": 0}, "structure": {"cell": {"a": 5.942, "c": 4.213}, "sites": [["Mg", "2a", 0, 0, 0], ["Mg", "4h", 0.2289, 0.7289, 0.5], ["As", "2d", 0, 0.5, 0], ["N", "2b", 0, 0, 0.5]], "relaxed_in": "r²SCAN", "starting_structure": "a calculated one from the Open Quantum Materials Database"}, "ground_state": {"method": "r²SCAN", "program": "dft", "energy_above_hull_meV_per_atom": 0, "magnetic_order": "none"}, "notes_on_the_results": {"notes": ["Without the coupling, the valence edge at Γ has three levels within 62 meV. With it, the second pair of levels there lies 36 meV lower than the first, and the third 224 meV lower. That fits one threefold level which the crystal field has split, with a split-off energy of 199 meV, though the levels' orbitals weren't examined.", "Without the coupling, the conduction edge isn't a threefold level that lies clear of the other bands, so it gets no split-off energy."]}, "run_times": {"this_property": ["r²SCAN+SOC single point with band energies (10 atoms, 72 k-points, with a search for the band edges over many further k-points): 8 s on 16 vCPUs (AMD EPYC)."]}}